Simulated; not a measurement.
{"formula": "Sb2Te3", "space_group": "C2/m", "property": "surface energy and band edges", "of": {"face": "(0 0 1)", "termination": "2 Te, with Sb at 1.46 Å beneath it as cut"}, "method": {"name": "r²SCAN+rVV10 on a slab, with HSE06 for the band edges that are marked so", "program": "dft", "known_error": "In our tests on ten faces, ionisation energies were on average 0.4 eV off in HSE06 and 0.8 in r²SCAN, and up to 1.1 and 1.7 too low (MgO), and seven faces' affinities 0.3 and 0.4 eV off on average, and up to 0.9 and 1.2; the surface energy is untested."}, "notes": ["Layers, chains or molecules can stay where the learned potential left them, with forces under the limit, so the outer atoms' moves are unsure.", "The cut breaks no bond between nearest neighbours.", "The slab is bare and stoichiometric. A learned potential (PET-OMat) chose its cut and starting positions, from which r²SCAN+rVV10 relaxed it, with its middle held. A reconstruction may have been missed.", "The remaining notes are on the crystal's structure and ground state.", "The ground state's two gaps alone don't show whether spin–orbit coupling has inverted the bands.", "Without spin–orbit coupling, a narrow gap in r²SCAN+rVV10 of a compound of Sb, Te, Hg or Tl can be too wide as well as too narrow.", "With spin–orbit coupling a gap in r²SCAN+rVV10 is usually too narrow, unless the bands are inverted, so it needn't be nearer the real one than the gap without."], "caution": "Some of these results are doubtful; see the notes after them.", "values": {"surface_energy_J_per_m2": 0.16, "ionisation_energy_eV": 4.89, "electron_affinity_eV": 4.57, "ionisation_energy_hse06_eV": 4.98, "electron_affinity_hse06_eV": 4.47, "gap_at_face_eV": 0.33, "tensile_surface_stress_averaged_over_directions_N_per_m": 0.2, "outer_atoms_move_out_from_slab_middle_A": {"Te": {"least": -0.06, "greatest": 0.12}}}, "structure": {"cell": {"a": 15.457, "b": 4.247, "c": 10.175, "beta": 95.4}, "sites": [["Sb", "4i", 0.0185, 0, 0.2855], ["Sb", "4i", 0.2352, 0, 0.6837], ["Te", "4i", 0.1698, 0, 0.1454], ["Te", "4i", 0.3638, 0, 0.5035], ["Te", "4i", 0.427, 0, 0.1381]], "relaxed_in": "r²SCAN+rVV10", "starting_structure": "a calculated one from the Materials Project", "slab": {"atoms": 30, "thickness_A": 30.4, "surface_cell": {"a": 4.25, "b": 8.02, "gamma": 105.4}}}, "ground_state": {"method": "r²SCAN+rVV10", "program": "dft", "energy_above_hull_meV_per_atom": 41, "magnetic_order": "none"}, "notes_on_the_results": {"notes": ["The values leave out spin–orbit coupling, which takes the crystal's gap from 0.33 to 0.22 eV, and can move both band edges. If it inverts the bands, the real face may have states that cross the gap.", "The remaining notes are on the crystal's structure and ground state.", "The crystal lies 41 meV per atom above another structure of this formula, a measured one (COD 9007590) in space group R-3m, whose strongest bonds, judged by their lengths, form layers."]}, "run_times": {"this_property": ["The learned potential PET-OMat, first guess at the structure, which DFT may not use (10 atoms): 8 s on 4 vCPUs (Intel Xeon).", "The learned potential PET-OMat, screening and relaxations of candidate slabs, 3 runs (at most 128 atoms): from 70 s (1 face) to 4.0 min (16 faces) on 16 vCPUs, summing to 7.0 min.", "r²SCAN+rVV10 relaxation in a fixed cell, 6 runs (cell with vacuum): from 17 s (30 atoms, 18 k-points, 2 steps) to 1.8 min (50 atoms, 12 k-points, 7 steps) on 16 vCPUs, summing to 5.7 min.", "r²SCAN+rVV10 single point, 8 runs: from 11 s (20 atoms, 28 k-points, cell with vacuum) to 44 s (50 atoms, 14 k-points, cell with vacuum) on 16 vCPUs, summing to 2.9 min.", "r²SCAN+rVV10 single point, 4 runs: from 15 s (20 atoms, 8 k-points, cell with vacuum) to 28 s (30 atoms, 4 k-points, cell with vacuum) on 4 vCPUs (AMD EPYC), summing to 92 s.", "r²SCAN+rVV10 single point with band energies, 3 runs (cell with vacuum): from 67 s (30 atoms, 28 k-points, bands at 35 k-points) to 2.1 min (40 atoms, 21 k-points, bands at 26 k-points) on 16 vCPUs, summing to 4.7 min.", "r²SCAN+rVV10 single point with band energies, 2 runs (10 atoms, 60 k-points, bands at 1 k-point): 11 to 12 s each on 4 vCPUs (AMD EPYC).", "HSE06 single point with band energies (10 atoms, 60 k-points, bands at 11 k-points): 54 s on 16 vCPUs (AMD EPYC).", "HSE06 single point, 3 runs (cell with vacuum): from 10 min (20 atoms, 8 k-points) to 65 min (30 atoms, 4 k-points) on 16 vCPUs (AMD EPYC), summing to 2.0 h.", "Together these used 37 vCPU-hours.", "These runs were for 3 cuts of its faces together."]}}